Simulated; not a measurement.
{"formula": "Ag4TeO5", "space_group": "C2/c", "property": "surface energy and band edges", "of": {"face": "(4 0 -1)", "terminations": ["Ag, with AgO2 at 0.11 Å beneath it as cut", "O, with AgTeO2 at 0.20 Å beneath it as cut"]}, "method": {"name": "r²SCAN on a slab", "program": "dft"}, "notes": ["The slab's two sides differ, so its energy and stress are their means, and any pair of numbers is in the order of the terminations.", "The slab is bare and stoichiometric. A learned potential (PET-OMat) chose its cut and starting positions, from which r²SCAN relaxed it, with its middle held.", "The values leave out spin–orbit coupling.", "The remaining notes are on the crystal's structure and ground state.", "r²SCAN puts Cu's and Ag's filled d levels too high, so such a compound's gap is typically 0.8 to 1.5 eV too narrow, and can close."], "caution": "Some of these results are doubtful; see the notes after them.", "values": {"mean_surface_energy_J_per_m2": null, "ionisation_energy_eV": null, "electron_affinity_eV": null}, "structure": {"cell": {"a": 16.045, "b": 6.242, "c": 11.338, "beta": 105.26}, "sites": [["Ag", "4c", 0.25, 0.25, 0], ["Ag", "4e", 0, 0.0795, 0.25], ["Ag", "8f", 0.0625, 0.2319, 0.0284], ["Ag", "8f", 0.0914, 0.3669, 0.754], ["Ag", "8f", 0.2017, 0.1, 0.2306], ["Te", "8f", 0.1499, 0.2761, 0.4947], ["O", "8f", 0.0581, 0.4355, 0.3926], ["O", "8f", 0.0884, 0.1491, 0.6004], ["O", "8f", 0.124, 0.0316, 0.3888], ["O", "8f", 0.1813, 0.4819, 0.1028], ["O", "8f", 0.2392, 0.37, 0.4065]], "relaxed_in": "r²SCAN", "starting_structure": "a calculated one from the Materials Project", "slab": {"atoms": 200, "thickness_A": 20.0, "surface_cell": {"a": 6.24, "b": 22.19, "gamma": 81.9}}}, "ground_state": {"method": "r²SCAN", "program": "dft", "energy_above_hull_meV_per_atom": 10, "magnetic_order": "none"}, "notes_on_the_results": {"notes": ["More than 3.5 Å below the face, neighbouring atoms move 0.7 Å against each other as the slab relaxes, so it may no longer be a piece of this crystal. So its figures are unreliable, and none is given as a value.", "The cut breaks 13.9 Ag–O (2.20 to 2.66 Å) and 3.6 Te–O (1.91 to 2.05 Å) bonds per nm², besides 8.0 Ag–O (2.69 to 3.03 Å) and 7.3 Ag–Ag (2.87 to 3.14 Å) contacts, for the two new faces together.", "The remaining notes are on the crystal's structure and ground state.", "The ground state's band edges weren't searched for again with spin–orbit coupling, so its gap with that may be too wide."], "on_the_method": {"known_error": "None applies, since it gives no value."}}, "run_times": {"this_property": ["The learned potential PET-OMat, first guess at the structure, which DFT may not use (40 atoms): 18 s on 4 vCPUs (AMD EPYC).", "The learned potential PET-OMat, screening and relaxations of candidate slabs, 5 runs: from 2.9 min (at most 128 atoms, 1 face) to 16 min (at most 128 atoms, 12 faces) on 16 vCPUs, summing to 34 min.", "r²SCAN single point, 16 runs: from 17 s (40 atoms, 75 k-points) to 9.2 min (120 atoms, 27 k-points, cell with vacuum) on 16 vCPUs, summing to 59 min.", "r²SCAN single point, 3 runs: from 79 s (40 atoms, 72 k-points) to 4.3 min (80 atoms, 15 k-points, cell with vacuum) on 4 vCPUs, summing to 7.1 min.", "r²SCAN single point, 2 runs (200 atoms, 27 k-points, cell with vacuum): 11 to 17 min each on 32 vCPUs.", "r²SCAN single point (40 atoms, 459 k-points): 8 s on one H100 GPU.", "r²SCAN relaxation in a fixed cell, 8 runs (cell with vacuum): from 83 s (80 atoms, 8 k-points, 8 steps) to 31 min (200 atoms, 12 k-points, 12 steps) on 16 vCPUs, summing to 64 min.", "r²SCAN single point with band energies, 3 runs: from 10 s (40 atoms, 30 k-points, bands at 1 k-point) to 2.4 min (120 atoms, 15 k-points, bands at 17 k-points, cell with vacuum) on 16 vCPUs, summing to 2.8 min.", "r²SCAN single point with band energies (200 atoms, 27 k-points, bands at 11 k-points, cell with vacuum): 18 min on 32 vCPUs (Intel Xeon).", "HSE06 single point with band energies (40 atoms, 30 k-points, bands at 1 k-point): 77 s on 32 vCPUs (AMD EPYC).", "Together these used 69 vCPU-hours and 8 s of an H100.", "These runs were for 5 cuts of its faces together."]}}